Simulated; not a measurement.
{"formula": "Ba4Ga4SnSe12", "space_group": "P-42_1c", "property": "Mössbauer parameters", "of": {"nucleus": "119Sn"}, "method": {"name": "r²SCAN+rVV10", "program": "dft", "known_error": "In our tests its isomer shifts missed 27 measured ones by 0.12 mm/s on average, and its splittings were typically a quarter off, and too large for tin(II)."}, "notes": ["The parameters are for atoms at rest. Velocities are for the γ ray of 23.87 keV. The splitting has the sign of eQVzz, for the excited level's tabulated quadrupole moment Q of −132 mb (Stone, IAEA, INDC(NDS)-0833, 2021).", "The isomer shift is against CaSnO₃ or SnO₂, from the density at the nucleus by a straight line that is fitted to the measured shifts of 27 sites. How well it ranks similar crystals hasn't been tested.", "Spin–orbit coupling is left out, which can move the gradients at and beside Sn. In our tests it moved some heavy elements' by next to nothing, and Bi's in Bi₂Se₃ by over half.", "The remaining notes are on the crystal's structure and ground state.", "The gap in r²SCAN+rVV10 is typically 20 to 30% too narrow, by our tests.", "With spin–orbit coupling a gap in r²SCAN+rVV10 is usually too narrow, so it needn't be nearer the real one than the gap without."], "caution": "The crystal's structure or ground state is in some doubt; see the notes after the results.", "structure": {"cell": {"a": 13.663, "c": 6.487}, "sites": [["Ba", "8e", 0.0207, 0.3062, 0.4534], ["Ga", "8e", 0.1431, 0.7556, 0.9477], ["Sn", "2a", 0, 0, 0], ["Se", "8e", 0.0138, 0.6417, 0.9559], ["Se", "8e", 0.0919, 0.8947, 0.7422], ["Se", "8e", 0.1961, 0.794, 0.2924]], "relaxed_in": "r²SCAN+rVV10", "starting_structure": "a measured one from the Crystallography Open Database"}, "values": {"sites": {"Sn": {"isomer_shift_mm_per_s": 1.61, "quadrupole_splitting_mm_per_s": 0.26, "Vzz_1e21_V_per_m2": -3.13, "asymmetry": 0, "Vzz_axis": "along c"}}}, "ground_state": {"method": "r²SCAN+rVV10", "program": "dft", "energy_above_hull_meV_per_atom": 0, "magnetic_order": "none"}, "notes_on_the_results": {"notes": ["By Löwdin's projections, Sn's valence shell holds 1.25 s and 2.02 p electrons, of which the p orbital along the axis of Vzz holds 0.68 electrons, and the two across it 0.67 each on average. These counts move charge from anions to cations, so they compare only between sites with like neighbours, and to about 0.03 electron. In our tests an imbalance of under 0.2 electron followed the gradient poorly. In a few test crystals an s electron was worth about +3.6 mm/s of shift, and a p electron −0.4.", "The remaining notes are on the crystal's structure and ground state.", "The ground state's band edges weren't searched for again with spin–orbit coupling, so its gap with that may be too wide."]}, "run_times": {"this_property": ["r²SCAN+rVV10 single point with electric field gradients (42 atoms, 32 k-points): 60 s on 16 vCPUs (AMD EPYC).", "r²SCAN+rVV10 single point (42 atoms, 32 k-points): 98 s on 16 vCPUs (AMD EPYC).", "Together these used 42 vCPU-minutes."]}}